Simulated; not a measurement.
{"formula": "IrCuAl2", "space_group": "Cmme", "property": "Seebeck coefficient against doping and temperature", "of": {"carriers": "holes"}, "method": {"name": "Boltzmann equation at a constant relaxation time, on r²SCAN's bands with spin–orbit coupling", "program": "The DFT code and BoltzTraP2 26.3.1", "known_error": "In our tests on six undoped semimetals at 300 K, it had the wrong sign in four, and missed the measured coefficients by 9 to 177 μV/K. In later tests with the DFT code on ScAs and WSi₂, whose bands overlap by over 1 eV, it had the right signs, and missed their small coefficients by up to 7 μV/K. Our only test on a doped crystal whose bands overlap by over 0.1 eV in r²SCAN was Cu₃SbSe₄, which is really a semiconductor, and there it missed measured coefficients by up to 340 μV/K."}, "notes": ["Each mass is that of one parabolic band with as many holes and the same conductivity or Seebeck coefficient. Those are of the holes alone, and count the undoped crystal's own among them.", "The values without an axis are for grains of all orientations side by side.", "While one sign of carrier conducts, the coefficient depends on how the relaxation time changes with energy, and not on its length. The second set of values has scattering in proportion to the density of states, which in doped crystals missed measurements by more, nearly always falling short, and sometimes had the wrong sign. Among undoped semimetals it had the measured sign in CoSi, NbP, NbAs, TaAs and ScAs, but on r²SCAN's bands not in Fe₂VAl.", "Doping only moves the Fermi level in the static crystal's bands, which is crude at 10²¹ per cm³. Phonon drag and polarons are left out, and whether the crystal can be so doped or so heated isn't calculated."], "caution": "Some of these results are doubtful; see the notes after them.", "values": {"seebeck_coefficient_microvolt_per_K": null}, "structure": {"cell": {"a": 5.071, "b": 8.055, "c": 5.204}, "sites": [["Ir", "4g", 0, 0.25, 0.3195], ["Cu", "4a", 0.25, 0, 0], ["Al", "4b", 0.25, 0, 0.5], ["Al", "4g", 0, 0.25, 0.8279]], "relaxed_in": "r²SCAN", "starting_structure": "a calculated one from the Materials Project"}, "ground_state": {"method": "r²SCAN", "program": "dft", "energy_above_hull_meV_per_atom": 0, "magnetic_order": "none"}, "notes_on_the_results": {"notes": ["The interpolation misses further points by about 15 meV, which is more than our check allows. So the figures are only a guide, and aren't counted as this crystal's values.", "The undoped crystal's own electrons and holes change the coefficient by 10 μV/K or more up to 10²⁰ per cm³ at 300 K, up to 10²⁰ at 600 K and up to 10²¹ at 900 K, and the second set's often at heavier doping and lower temperature too. Those values, of which some even have their sign reversed, hang on the overlap, and on giving electrons and holes the same relaxation time.", "The bands have an overlap of 1.14 eV, against an overlap of 1.17 eV without spin–orbit coupling. A narrow gap or an overlap can change much with the method, and these results with it.", "Within 0.3 eV of their top, the valence bands have maxima at a point near k = (0.04, 0.01, 0.5) (2 valleys). Here k is in the reciprocal axes of the conventional cell. Valleys with a barrier of under 15 meV between them count as one.", "BoltzTraP2 interpolated the bands from 723 k-points that symmetry leaves distinct, and misses further points in and around the overlap by about 15 meV.", "If the real crystal has a gap, even HSE06 may leave it too narrow or closed, since the structure was relaxed without one, which can move the bonds that set it.", "The undoped values hang on the overlap, and the coefficient above all on the assumption that electrons and holes have the same relaxation time. At 300, 600 and 900 K the two sets disagree even in its sign, so the bands alone don't settle it.", "The highest power factor is sought among the dopings of 10¹⁷ to 10²¹ per cm³ that give the coefficient the carriers' own sign, and leave the Fermi level within 0.5 eV of the overlap. At 300, 600 and 900 K it is still rising at one of those limits. At 300, 600 and 900 K its coefficient is under 100 μV/K in size, so the carriers' own conduction of heat would leave a poor thermoelectric."]}, "run_times": {"this_property": ["r²SCAN+SOC single point with band energies, 4 runs (8 atoms, 480 k-points): from 16 s (bands at 76 k-points) to 35 s (bands at 264 k-points) on 16 vCPUs (AMD EPYC), summing to 1.8 min.", "BoltzTraP2, band interpolation and Boltzmann transport (8 atoms, 8 bands, 723 irreducible k-points): 38 s on 4 vCPUs (Intel Xeon).", "BoltzTraP2, band interpolation and search for valleys (8 atoms, 8 bands, 723 irreducible k-points): 32 s on 4 vCPUs (Intel Xeon).", "Together these used 33 vCPU-minutes."]}}